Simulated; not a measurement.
{"formula": "CuNb13O33", "space_group": "C2/m", "property": "effective masses", "method": {"name": "r²SCAN without spin–orbit coupling or phonons, as the bare bands' conductivity masses, averaged over each edge's carriers at 300 K", "program": "The DFT code and BoltzTraP2 26.3.1"}, "notes": ["A carrier's mass is the harmonic mean over directions.", "The distance to the next band is the least at one k-point, among the states within 0.1 eV of the edge.", "Values are capped at 50 mₑ. A heavier mass is only rough, and the interpolation's noise can make it far too light.", "Coordinates of k are in the reciprocal axes of the conventional cell.", "The remaining notes are on the crystal's structure and ground state.", "r²SCAN binds monovalent Cu in oxides too weakly against divalent Cu and the metal, by about 0.1 eV for each Cu atom in our test against measurement. So it makes Cu₂O unstable against CuO and Cu, though the real one is stable.", "r²SCAN puts Cu's and Ag's filled d levels too high, so such a compound's gap is typically 0.8 to 1.5 eV too narrow, and can close."], "caution": "Some of these results are doubtful; see the notes after them.", "values": {"electron_mass_mₑ": 0.93, "electron_masses_by_direction_mₑ": {"along b": 0.45, "along c": 0.99, "along a": "over 50"}, "electron_density_of_states_mass_mₑ": 1.7, "effective_density_of_conduction_states_at_300_K_per_cm3": 5.4e+19, "conduction_bottom_at": "Γ", "distance_to_the_next_conduction_band_eV": 0.13, "hole_mass_mₑ": 5.2, "hole_masses_by_direction_mₑ": {"along b": 1.8, "along c": "over 50", "normal to the bc plane": "over 50"}, "hole_density_of_states_mass_mₑ": 5.2, "effective_density_of_valence_states_at_300_K_per_cm3": 2.9e+20, "valence_top_at": "zone-boundary point k = (0.5, 0.5, −0.5)", "distance_to_the_next_valence_band_eV": 0.06}, "structure": {"cell": {"a": 22.618, "b": 3.811, "c": 15.502, "beta": 91.55}, "sites": [["Cu", "2a", 0, 0, 0], ["Nb", "2c", 0, 0, 0.5], ["Nb", "4i", 0.0694, 0, 0.7285], ["Nb", "4i", 0.088, 0, 0.1805], ["Nb", "4i", 0.1389, 0, 0.9665], ["Nb", "4i", 0.156, 0, 0.4082], ["Nb", "4i", 0.2242, 0, 0.6385], ["Nb", "4i", 0.2927, 0, 0.8726], ["O", "2d", 0, 0.5, 0.5], ["O", "4i", 0.0125, 0, 0.2116], ["O", "4i", 0.0345, 0, 0.6198], ["O", "4i", 0.0731, 0, 0.0487], ["O", "4i", 0.0825, 0, 0.453], ["O", "4i", 0.102, 0, 0.865], ["O", "4i", 0.129, 0, 0.2896], ["O", "4i", 0.1526, 0, 0.6931], ["O", "4i", 0.1821, 0, 0.1131], ["O", "4i", 0.1959, 0, 0.5267], ["O", "4i", 0.2235, 0, 0.9306], ["O", "4i", 0.2512, 0, 0.3624], ["O", "4i", 0.2664, 0, 0.7636], ["O", "4i", 0.3201, 0, 0.5989], ["O", "4i", 0.3455, 0, 0.0028], ["O", "4i", 0.3884, 0, 0.8336], ["O", "4i", 0.4294, 0, 0.2536]], "relaxed_in": "r²SCAN", "starting_structure": "a measured one from the Crystallography Open Database"}, "ground_state": {"method": "r²SCAN", "program": "dft", "energy_above_hull_meV_per_atom": 3, "magnetic_order": "none"}, "notes_on_the_results": {"notes": ["Electrons, whose edge lies at Γ: 0.45 mₑ along b, 0.99 along c and 320 along a, with a harmonic mean of 0.93. Their density-of-states mass, with all bands and valleys, is 1.67 mₑ. At the edge's own wavevector, the next band lies 0.21 eV higher. Among the states within 0.1 eV of the edge, that vertical distance falls to about 0.13 eV.", "Holes, whose edge lies at the zone-boundary point k = (0.5, 0.5, −0.5): 1.76 mₑ along b, 80 along c and over 22000 normal to the bc plane, with a harmonic mean of 5.18. Their density-of-states mass, with all bands and valleys, is 5.16 mₑ. At the edge's own wavevector, the next band lies 0.14 eV lower. Among the states within 0.1 eV of the edge, that vertical distance falls to about 0.06 eV.", "The gap of these bands, 1.04 eV, is well under HSE06's with spin–orbit coupling, 1.94, so their edges may be other states than the real ones, or have other shapes."], "on_the_method": {"known_error": "We have no test on bands as narrow as its holes', whose masses depend strongly on the functional, and whose real carriers often hop as small polarons."}}, "run_times": {"this_property": ["r²SCAN single point with band energies, 6 runs (47 atoms, 20 k-points): from 18 s (bands at 1 k-point) to 7.4 min (bands at 320 k-points) on 16 vCPUs (AMD EPYC), summing to 17 min.", "BoltzTraP2, band interpolation and Boltzmann transport (47 atoms, 6 bands, 381 irreducible k-points): 6 s on 4 vCPUs (AMD EPYC).", "Together these used 4.6 vCPU-hours."]}}